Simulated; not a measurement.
{"formula": "SmAu2In", "space_group": "Fm-3m", "property": "orbital make-up of the electronic states", "method": {"name": "r²SCAN, with Löwdin's projections of the states", "program": "our DFT code", "known_error": "In our tests on 61 crystals, our DFT code and VASP agreed within 0.05 eV on a centre and 1 point on a share nine times in ten, but another choice of orbitals often changes a share by 10 to 60% of itself, and typically moves a centre by 0.1 eV, or by 0.3 for an early metal's d and 0.7 for a metal's p."}, "notes": ["Our DFT code projects the states on free atoms' orbitals, made orthogonal by Löwdin's method, and our own script averages over energy, so counts and shares are approximate.", "A shell's centre is the mean energy of the middle 80% of its filled states, over all its element's atoms, and its marks are the means around their 10% and 90% points. Its count includes its share of the bonds, so a formally empty shell has one too.", "Energies are from the Fermi level, and states are counted down to −12 eV, or −17 for Sm 5d, In 5s and In 5p. A shell may have gaps between its marks, so its centre is a mean and needn't be a level. Weight in a distant band can pull a mark far out, and the centre too.", "Densities of states are of both spins, and are converged to about 5%, except beside narrow peaks and in dips. Those at the Fermi level are averaged over about 0.1 eV, so beside a steep edge they take in its tail.", "The rest of the states lies in shells that aren't named, such as most elements' outer s, or in no orbital, as between the atoms. Most metals' empty p shells aren't projected on, so their neighbours' counts and shares take in part of that weight.", "The d shell of Sm is wide enough to take in part of the neighbours' states, so its weight in the filled states and at the Fermi level can be too high.", "These states are calculated without spin–orbit coupling, which would split Au 5d and In 5p.", "The remaining notes are on the crystal's structure and ground state.", "Sm is calculated as trivalent, with its 4f electrons held in the core, so their moment and levels are left out. Its PAW file is pslibrary's, regenerated with an added f projector that was set by agreement with VASP.", "The ground state's values with spin–orbit coupling are our DFT code's without it, plus the changes that VASP finds in r²SCAN, since our DFT code can't add it with our PAW files that hold 4f electrons in the core."], "structure": {"cell": {"a": 7.026}, "sites": [["Sm", "4a", 0, 0, 0], ["Au", "8c", 0.25, 0.25, 0.25], ["In", "4b", 0.5, 0.5, 0.5]], "relaxed_in": "r²SCAN", "starting_structure": "a measured one from the Crystallography Open Database"}, "values": {"filled_shells": {"Sm 5d": {"electrons_per_atom": 2.4, "centre_eV": -2.9, "lower_mark_eV": -6.1, "upper_mark_eV": -0.3}, "Au 5d": {"electrons_per_atom": 9.6, "centre_eV": -4.7, "lower_mark_eV": -5.5, "upper_mark_eV": -3.6}, "In 5s": {"electrons_per_atom": 1.3, "centre_eV": -5.74, "lower_mark_eV": -7.9, "upper_mark_eV": -1.6}, "In 5p": {"electrons_per_atom": 2.4, "centre_eV": -2.9, "lower_mark_eV": -5.9, "upper_mark_eV": -0.3}}, "states_at_the_fermi_level_per_eV_per_atom": 0.37, "mean_states_per_eV_per_atom_in_ranges_from_the_fermi_level": {"−1.5 to 0 eV": 0.43, "−0.3 to 0 eV": 0.52, "0 to 0.3 eV": 0.31, "0 to 1.5 eV": 0.32}, "shares_at_the_fermi_level_percent": {"Sm 5d": 42, "In 5p": 32, "Au 5d": 11, "In 5s": 2, "the rest": 13}, "states_at_the_fermi_level_per_eV_per_atom_of_its_element": {"Sm 5d": 0.63, "Au 5d": 0.08, "In 5s": 0.029, "In 5p": 0.47}}, "ground_state": {"method": "r²SCAN", "program": "our DFT code", "energy_above_hull_meV_per_atom": 0, "magnetic_order_without_4f_moments": "none"}, "notes_on_the_results": {"notes": ["Within 1.5 eV of the Fermi level the density of states, per eV and atom and averaged over about 0.1 eV, is highest (0.57) at −0.25 eV. It stays above half of that from −1.28 to +0.23 eV. Within 1.5 eV of the Fermi level it is lowest (0.18) at the upper end of that range."]}, "run_times": {"this_property": ["Our DFT code, r²SCAN single point with density of states (4 atoms, 9×9×9 k-mesh, 16×16×16 k-mesh for the density of states): 11 s on 4 vCPUs (AMD EPYC)."]}}